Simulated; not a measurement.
{"formula": "ZnAl5", "space_group": "Cm", "property": "relaxed structure and formation energy", "method": {"name": "r²SCAN", "program": "dft", "known_error": "On alloys and other crystals with few anions or none in our tests, it missed measured formation enthalpies by 0.05 eV per atom and volumes by 1.5% on average. Its competing phases and elements may have used any of our builds. Put on one zero, their energies agreed within 0.13 meV per atom in nine of ten, but about one magnetic run in fifty ended in another state."}, "notes": ["A learned potential took the relaxation's first steps, and DFT finished it. No distortion of lower symmetry was looked for, except any that an order of spins or orbitals brings, so the crystal may be unstable against one.", "The hull is built from a list of measured and predicted phases of these elements, in the same method. Most of those were relaxed by a learned potential and then loosely by DFT, which in a few left the potential's cell as it was.", "The states at the Fermi level are averaged over about 0.1 eV.", "A label such as Al1 counts that element's sites, in the structure's order.", "The formation energy is relative to hcp Zn and fcc Al."], "structure": {"cell": {"a": 10.519, "b": 2.803, "c": 6.715, "beta": 106.49}, "sites": [["Zn", "2a", 0, 0, 0], ["Al", "2a", 0.0558, 0, 0.6094], ["Al", "2a", 0.3347, 0, 0.6682], ["Al", "2a", 0.3887, 0, 0.2751], ["Al", "2a", 0.6664, 0, 0.3305], ["Al", "2a", 0.721, 0, 0.9427]], "relaxed_in": "r²SCAN", "before_relaxation": {"source": "a calculated one from the Alexandria database", "space_group": "Cm", "cell": {"a": 10.547, "b": 2.87, "c": 6.916, "beta": 109.04}, "sites": [["Zn", "2a", 0, 0, 0], ["Al", "2a", 0.0567, 0, 0.6052], ["Al", "2a", 0.337, 0, 0.6676], ["Al", "2a", 0.3869, 0, 0.2739], ["Al", "2a", 0.6667, 0, 0.3295], ["Al", "2a", 0.7209, 0, 0.9391]]}}, "values": {"formation_energy_eV_per_atom": 0.06, "energy_above_hull_meV_per_atom": 60, "cohesive_energy_eV_per_atom": 3.18, "band_gap_eV": 0.0, "states_at_fermi_level_per_eV_per_atom": 0.38, "unenhanced_sommerfeld_coefficient_mJ_per_K2_per_mol_of_atoms": 0.9, "density_g_per_cm3": 3.5, "volume_Å3_per_atom": 15.82, "magnetic_order": "none", "dimensions_of_bonding": 3, "is_polar": true, "nearest_neighbours_Å": {"Zn–Al": 2.78, "Al–Al": 2.79}, "neighbours": {"Zn": "10 Al at 2.78 to 2.85 Å and 2 Zn at 2.80 Å [anticuboctahedron]", "Al1": "11 Al at 2.79 to 2.85 Å and 1 Zn at 2.85 Å [anticuboctahedron]", "Al2": "2 Zn at 2.78 Å and 10 Al at 2.80 to 2.85 Å [anticuboctahedron]", "Al3": "10 Al (6 at 2.80, 3 at 2.84 and 1 at 2.85 Å) and 2 Zn at 2.82 Å [anticuboctahedron]", "Al4": "2 Zn at 2.78 Å and 10 Al (2 at 2.80, 3 at 2.82 and 5 at 2.84 Å) [anticuboctahedron]", "Al5": "9 Al at 2.79 to 2.84 Å and 3 Zn (2 at 2.83 and 1 at 2.85 Å) [anticuboctahedron]"}, "lowest_mixture_of_other_formulas": [{"formula": "Al", "share_of_atoms": 0.833}, {"formula": "Zn", "share_of_atoms": 0.167}], "energy_above_that_mixture_meV_per_atom": 60}, "notes_on_the_results": {"notes": ["Another structure of this formula, one from Alexandria in space group P4/mmm, lies 44 meV per atom below the crystal. That structure has a formation energy of 0.016 eV per atom and 15.7 Å³ per atom, and is listed with 6 atoms in its primitive cell. On its own mesh of k-points, that structure's gap is zero in r²SCAN.", "No moments survive from a start with parallel spins."]}, "run_times": {"relaxation_and_ground_state": ["The learned potential PET-MAD, first guess at the structure, which DFT may not use (6 atoms): 9 s on 4 vCPUs (AMD EPYC).", "r²SCAN single point, 4 runs (6 atoms): from 7 s (120 k-points, spin-polarised) to 27 s (972 k-points) on 4 vCPUs, summing to 61 s.", "r²SCAN relaxation, 2 runs (6 atoms): 19 s (480 k-points, 10 steps) and 26 s (972 k-points, 14 steps) on 16 vCPUs (Intel Xeon).", "r²SCAN single point with band energies (6 atoms, 480 k-points, bands at 614 k-points): 9 s on 16 vCPUs (Intel Xeon).", "Together these used 19 vCPU-minutes."]}}